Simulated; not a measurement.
{"formula": "Ba4PdPt", "space_group": "C2/c", "property": "electric field gradients and quadrupole couplings", "method": {"name": "r²SCAN+rVV10", "program": "dft", "known_error": "In our tests on 74 crystals, none a known magnet or with a U, 83 quadrupole couplings lay typically 10% from the measured ones, but small ones can be far off, and in four salts with nearly degenerate d orbitals Fe's Mössbauer splittings were mostly 1.6 to 3 times too large."}, "notes": ["Spin–orbit coupling is left out, which can move the gradients at and beside Pt. In our tests it moved some heavy elements' by next to nothing, and Bi's in Bi₂Se₃ by over half.", "The gradients are those of the magnetic state, whose order, uneven filling of the orbitals or slight distortion can give a site a gradient or an asymmetry that the structure's symmetry forbids."], "caution": "Some of these results are doubtful; see the notes after them.", "values": {"sites": null}, "structure": {"cell": {"a": 9.17, "b": 18.113, "c": 7.819, "beta": 125.89}, "sites": [["Ba", "8f", 0.2461, 0.0522, 0.2458], ["Ba", "8f", 0.2471, 0.1824, 0.7501], ["Pd", "4e", 0, 0.4289, 0.25], ["Pt", "4e", 0, 0.9298, 0.25]], "relaxed_in": "r²SCAN+rVV10", "starting_structure": "a calculated one from the Alexandria database"}, "ground_state": {"method": "r²SCAN+rVV10", "program": "dft", "energy_above_hull_meV_per_atom": 30, "magnetic_order": "ferromagnetic", "kind_of_order_is_decided_in_this_method": false}, "notes_on_the_results": {"notes": ["The gradients are for atoms at rest. Vzz is the tensor's principal value of largest size, in 10²¹ V/m², and η its asymmetry. A site's number counts its element's sites in the structure's order. None is given as a value, since a gradient at Pt didn't settle.", "The gradient at Pt didn't settle, since its Vzz of about +4.41 changes by 1.32 on a coarser mesh of k-points.", "Vzz at other sites: Ba1 −5.31, Ba2 +4.52 (with η = 0.84, so of unsure sign), Pd +2.09.", "At another element's site that isn't called unsure, a coarser mesh of k-points may change the gradient by up to a quarter, or by 0.04 × 10²¹ V/m² where it is small.", "The remaining notes are on the crystal's structure and ground state.", "Another structure of this formula, one from Alexandria in space group C2/m, lies 25 meV per atom below the crystal.", "The magnetic order is undecided, since no order with opposed spins was tried. DFT often gives a metal weak moments that the real one lacks, so this one's may not be real."]}, "run_times": {"this_property": ["r²SCAN+rVV10 single point with electric field gradients, 2 runs (12 atoms, spin-polarised, 800 eV cutoff): 7.0 min (189 k-points) and 11 min (384 k-points) on 16 vCPUs (Intel Xeon)."]}}